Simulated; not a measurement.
{"formula": "ZrCo2Si2", "space_group": "I4/mmm", "property": "surface energy and work function", "of": {"face": "(1 0 1)", "terminations": ["Co, with Si at 0.44 Å beneath it as cut", "Zr, with Co at 0.87 Å beneath it as cut"]}, "method": {"name": "r²SCAN on a slab", "program": "dft", "known_error": "In our r²SCAN tests, work functions were 0.2 eV too low on average and up to 0.7 (37 faces of 16 crystals), and five elements' mean surface energies within 21% of measurement; compounds' are untested."}, "notes": ["The slab has no spin, so any moment that Co would take up at the face is left out.", "The surface stress is rough: in our test on one face of a metal, it went from 0.8 to 1.9 N/m with the mesh and the thickness.", "The slab's two sides differ, so its energy and stress are their means, and any pair of numbers is in the order of the terminations.", "The slab is bare and stoichiometric. A learned potential (PET-OMat) chose its cut and starting positions, from which r²SCAN relaxed it, with its middle held. A reconstruction may have been missed, and no other thickness was tried."], "values": {"mean_surface_energy_J_per_m2": 2.77, "work_function_eV": [4.75, 3.33], "mean_tensile_surface_stress_averaged_over_directions_N_per_m": 1.1, "outer_atoms_move_out_from_slab_middle_A": [{"Co": -0.18}, {"Zr": -0.25}]}, "structure": {"cell": {"a": 3.72, "c": 9.598}, "sites": [["Zr", "2a", 0, 0, 0], ["Co", "4d", 0, 0.5, 0.25], ["Si", "4e", 0, 0, 0.3772]], "relaxed_in": "r²SCAN", "starting_structure": "a calculated one from the Materials Project", "slab": {"atoms": 25, "thickness_A": 17.3, "surface_cell": {"a": 3.72, "b": 5.47, "gamma": 109.9}}}, "ground_state": {"method": "r²SCAN", "program": "dft", "energy_above_hull_meV_per_atom": 0, "magnetic_order": "none"}, "notes_on_the_results": {"notes": ["The cut breaks 20.9 Zr–Co (3.04 Å), 20.9 Zr–Si (2.88 Å), 10.4 Co–Co (2.63 Å), 10.4 Co–Si (2.22 Å) and 5.2 Zr–Zr (3.72 Å) bonds per nm², for the two new faces together.", "Another cut of this face gives 2.78 J/m²."]}, "run_times": {"this_property": ["The learned potential PET-OMat, first guess at the structure, which DFT may not use (5 atoms): 10 s on 4 vCPUs (AMD EPYC).", "The learned potential PET-OMat, screening and relaxations of candidate slabs, 3 runs (at most 112 atoms): from 34 s (1 face) to 94 s (13 faces) on 16 vCPUs, summing to 2.9 min.", "r²SCAN relaxation in a fixed cell, 5 runs (cell with vacuum): from 14 s (15 atoms, 100 k-points, 5 steps) to 80 s (50 atoms, 40 k-points, 5 steps) on 16 vCPUs (AMD EPYC), summing to 4.1 min.", "r²SCAN single point, 4 runs: from 26 s (15 atoms, 225 k-points, cell with vacuum) to 91 s (5 atoms, 3,240 k-points) on 4 vCPUs (AMD EPYC), summing to 3.1 min.", "r²SCAN single point, 6 runs: from 19 s (10 atoms, 1,710 k-points) to 90 s (50 atoms, 90 k-points, cell with vacuum) on 16 vCPUs (AMD EPYC), summing to 5.3 min.", "Together these used 3.5 vCPU-hours.", "These runs were for 5 cuts of its faces together."]}}